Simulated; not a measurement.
{"formula": "TbZnSn2", "space_group": "P4/nmm", "property": "Mössbauer parameters", "of": {"nucleus": "119Sn"}, "method": {"name": "r²SCAN", "program": "our DFT code", "known_error": "In our tests its isomer shifts missed 27 measured ones by 0.12 mm/s on average, and its splittings were typically a quarter off, and too large for tin(II)."}, "notes": ["The parameters are for atoms at rest. Velocities are for the γ ray of 23.87 keV. The splitting has the sign of eQVzz, for the excited level's tabulated quadrupole moment Q of −132 mb (Stone, IAEA, INDC(NDS)-0833, 2021). A site's number counts its element's sites in the structure's order.", "The isomer shift is against CaSnO₃ or SnO₂, from the density at the nucleus by a straight line that is fitted to the measured shifts of 27 sites. How well it ranks similar crystals hasn't been tested. Any hyperfine field from the 4f moments of Tb is left out.", "Spin–orbit coupling is left out, which can move the gradients at and beside Sn. In our tests it moved some heavy elements' by next to nothing, and Bi's in Bi₂Se₃ by over half.", "The remaining notes are on the crystal's structure and ground state.", "Tb is calculated as trivalent, with its 4f electrons held in the core, so their moment and levels are left out. Its PAW file is pslibrary's, regenerated with an added f projector that was set by agreement with VASP.", "r²SCAN puts grey tin, the reference for Sn, about 0.1 eV per atom too far below white tin, the metal (against the real difference in Mehl et al., arXiv:2010.07168). So a metal's formation energy can be about 0.1 eV too high for each Sn atom, as our fit to measured intermetallics also finds, with a wide scatter. That changes its energy above the hull only where elemental Sn is a competing phase.", "The ground state's values with spin–orbit coupling are our DFT code's without it, plus the changes that VASP finds in r²SCAN, since our DFT code can't add it with our PAW files that hold 4f electrons in the core."], "values": {"sites": {"Sn1": {"isomer_shift_mm_per_s": 2.14, "quadrupole_splitting_mm_per_s": 1.47, "Vzz_1e21_V_per_m2": -17.8, "asymmetry": 0, "Vzz_axis": "along c"}, "Sn2": {"isomer_shift_mm_per_s": 2.11, "quadrupole_splitting_mm_per_s": -1.37, "Vzz_1e21_V_per_m2": 16.5, "asymmetry": 0, "Vzz_axis": "along c"}}, "mean_isomer_shift_mm_per_s": 2.12}, "structure": {"origin_choice": 2, "cell": {"a": 4.333, "c": 9.889}, "sites": [["Tb", "2c", 0.25, 0.25, 0.2493], ["Zn", "2a", 0.75, 0.25, 0], ["Sn", "2b", 0.75, 0.25, 0.5], ["Sn", "2c", 0.25, 0.25, 0.8223]], "relaxed_in": "r²SCAN", "starting_structure": "a calculated one from the Materials Project"}, "ground_state": {"method": "r²SCAN", "program": "our DFT code", "energy_above_hull_meV_per_atom": 27, "magnetic_order_without_4f_moments": "none"}, "notes_on_the_results": {"notes": ["By Löwdin's projections, Sn1's valence shell holds 1.43 s and 2.68 p electrons, of which the p orbital along the axis of Vzz holds 1.06 electrons, and the two across it 0.81 each on average; Sn2's valence shell holds 1.51 s and 3.29 p electrons, of which the p orbital along the axis of Vzz holds 1.01 electrons, and the two across it 1.14 each on average. These counts move charge from anions to cations, so they compare only between sites with like neighbours, and to about 0.03 electron. In our tests such counts followed large changes of a gradient, but not always those of about 10%. In a few test crystals an s electron was worth about +3.6 mm/s of shift, and a p electron −0.4."]}, "run_times": {"this_property": ["Our DFT code, r²SCAN single point with electric field gradients (8 atoms, 2,250 k-points): 16 s on 16 vCPUs (AMD EPYC).", "Our DFT code, r²SCAN single point with electric field gradients (8 atoms, 1,024 k-points): 23 s on 4 vCPUs (AMD EPYC).", "Our DFT code, r²SCAN single point (8 atoms, 486 k-points): 19 s on 4 vCPUs (AMD EPYC).", "Together these used 7.1 vCPU-minutes."]}}